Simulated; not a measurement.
{"formula": "GaTe", "space_group": "C2/m", "property": "relaxed structure and ground state", "method": {"name": "PBEsol", "program": "VASP 6.6.1", "in_general": "The crystal is relaxed with density functional theory in VASP, a plane-wave PAW code, using PBEsol, a GGA functional, with spin. DFT starts from a learned potential's guess (PET-MAD or PET-OMat) where that lies near the starting structure, and from the starting structure too where the guess goes far. A few collinear magnetic orders are tried wherever a moment survives, and the relaxation keeps the starting symmetry unless such an order lowers it. All this is at 0 K, for perfectly ordered crystals, without zero-point energy, spin–orbit coupling, a Hubbard U or long-range dispersion forces. VASP gives the energies, forces and stresses, and our own optimiser moves the atoms and the cell, with the stress corrected for the finite cutoff.", "caveats": ["Spin–orbit coupling, which is left out, may narrow this gap. In our tests on 257 tellurides, pooled over methods from PBE and r²SCAN to hybrids and G₀W₀, it took 0.2 eV off the gap in the median, and up to 0.6."]}, "structure": {"cell": {"a": 17.331, "b": 4.087, "c": 10.438, "beta": 104.11}, "sites": [["Ga", "4i", 0.0633, 0, 0.0829], ["Ga", "4i", 0.2587, 0, 0.6998], ["Ga", "4i", 0.3627, 0, 0.5808], ["Te", "4i", 0.0395, 0, 0.3284], ["Te", "4i", 0.3426, 0, 0.321], ["Te", "4i", 0.343, 0, 0.9497]], "relaxed_in": "PBEsol", "starting_structure": "a measured one from the Crystallography Open Database", "before_relaxation": {"space_group": "C2/m", "cell": {"a": 17.404, "b": 4.077, "c": 10.458, "beta": 104.44}, "sites": [["Ga", "4i", 0.0632, 0, 0.0827], ["Ga", "4i", 0.2589, 0, 0.6994], ["Ga", "4i", 0.3626, 0, 0.5809], ["Te", "4i", 0.0403, 0, 0.3274], ["Te", "4i", 0.3417, 0, 0.3223], ["Te", "4i", 0.3434, 0, 0.9487]]}}, "values": {"volume_Å3_per_atom": 29.87, "density_g_per_cm3": 5.48, "formation_energy_eV_per_atom": -0.311, "band_gap_eV": 0.84, "least_direct_gap_eV": 0.84, "magnetic_order": "none"}, "measured": ["Measured at an unlisted temperature: a = 17.404 Å, b = 4.077 Å, c = 10.458 Å and β = 104.44° (Julien-Pouzol et al., Acta Crystallographica B 35, 2848, 1979; COD 2107252). The relaxed volume is 0.2% smaller. In the measured cell, the relaxed fractional coordinates put every atom within 0.03 Å of its measured place."], "notes_on_the_results": {"notes": ["Relaxed GaTe: space group C2/m, 12 atoms in the primitive cell, 29.87 Å³ per atom, 5.48 g/cm³", "Neighbours: Ga1 has 1 Ga at 2.44 Å and 3 Te (2 at 2.68 and 1 at 2.69 Å) [GaTe₃, with angles of 99 and 111°]. Ga2 has 1 Ga at 2.42 Å and 3 Te (1 at 2.66 and 2 at 2.67 Å) [GaTe₃, with angles of 100 and 106°]. Ga3 has 1 Ga at 2.42 Å and 3 Te (1 at 2.65 and 2 at 2.68 Å) [GaTe₃, with angles of 100 and 106°]. Te1 has 3 Ga (2 at 2.68 and 1 at 2.69 Å). Te2 has 3 Ga (1 at 2.65 and 2 at 2.67 Å). Te3 has 3 Ga (1 at 2.66 and 2 at 2.68 Å).", "The strongest bonds, judged by their lengths, form layers, and the shortest contact between those is Te–Te at 3.88 Å.", "DFT ends in this structure both from the starting structure and from a learned potential's guess.", "Formation energy: −0.311 eV per atom, from α-Ga (space group Cmce) and trigonal Te (space group P3_121).", "Magnetism: no moments survive from a start with parallel spins.", "Band gap (PBEsol): 0.84 eV, direct, at the zone-boundary point k = (1, 0, −0.5). Spin–orbit coupling, which is left out, may narrow this gap. In our tests on 257 tellurides, pooled over methods from PBE and r²SCAN to hybrids and G₀W₀, it took 0.2 eV off the gap in the median, and up to 0.6. Here k is in the reciprocal axes of the conventional cell."]}, "run_times": {"this_calculation": ["VASP, PBEsol single point, 2 runs (12 atoms, 15 k-points, spin-polarised, light settings): 34 to 38 s each on 16 vCPUs (AMD EPYC).", "The learned potential PET-OMat, finite-difference Hessian to precondition DFT's relaxation, 5 runs (12 atoms): 8 to 11 s each on 4 vCPUs (AMD EPYC), summing to 51 s.", "VASP, PBEsol relaxation, 5 runs (12 atoms): from 47 s (15 k-points, 3 steps) to 2.2 min (15 k-points, 7 steps) on 16 vCPUs (AMD EPYC), summing to 6.8 min.", "VASP, PBEsol single point with band energies (12 atoms, 36 k-points, bands at 70 k-points): 96 s on 16 vCPUs (Intel Xeon).", "Together these used 2.6 vCPU-hours."]}}